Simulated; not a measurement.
{"material": "amorphous SiO₂/largely crystalline HfO₂ with an oxide layer of 75% Dy and 25% Cs", "family": "dipole layers between amorphous silica and largely crystalline hafnia", "design": {"dopant": "Dy", "codopant": "Cs", "share": 25}, "added_cations_1e14_per_cm2": {"Cs": 1.81, "Dy": 5.44}, "method": "Learned potentials made this structure. NEP89 quenched the two films, and PET-MAD relaxed them, and then, with every mass set to 25 u, melted the middle of the stack at 5000 K, held it at 3200 K for 4.5 ps, cooled it to 1400 K in 9 ps and then to 100 K, and relaxed it. r²SCAN in our DFT code at 500 eV (PAW, Γ point, dipole correction) then relaxed it for up to 12 steps, towards 0.12 eV/Å. Atoms tagged 0 stayed where the potentials put them, and those tagged 2 moved as one body. The undoped stacks' and crystalline oxides' values were calculated beforehand in our DFT code, with the same PAW files. A threshold shift is the vacuum step of a blank, which is the same stack with a layer of HfO₂, less this stack's. The learned potential is poor for open 4f shells, so it melted Y in place of Dy, and only the DFT relaxation tells the two apart. There Dy is trivalent, with its 4f electrons held in the core, so their levels are left out of the gap.", "check_against_measurements": "This method missed its check: for six elements, differences between mean shifts were 0.32 V off, where 0.25 was allowed and predicting no change gives 0.44. That supports a large change's direction, and not its size. The other quantities are unchecked. No measured shift was compared for Cs. Measured with Dy alone, in other stacks: about −0.25 V from a 1 nm cap, of which an unknown share reached the interface (Van Elshocht et al., Journal of Vacuum Science and Technology B 27, 209, 2009).", "limits": "There is no silicon channel, gate metal or fixed charge, and the layer was put at the interface by hand. The potentials have no explicit long-range electrostatics. PET-MAD's energies favour large dipoles more than r²SCAN's do, so it probably exaggerates differences between layers. The slab's free faces can set its gap. The melt's height is fixed by an assumed volume for each oxide, which the added thickness mostly repeats.", "note": "This is one small glass. Its step scatters from glass to glass by 0.6 to 1.2 V, depending on the layer, so only the mean of many is a prediction. A state's shares are as our DFT code divides it among the atoms, and another division would give other shares.", "caution": "Some of these results are doubtful; see the notes after them.", "zero_of_the_shifts": "The blank only adds HfO₂ to HfO₂, which should shift nothing, yet its vacuum step lies 0.26 ± 0.05 V from that of the stack with no layer, for an unknown cause. So the zero of these shifts is unsure by about that much, and those from the blank were mostly more negative than the measured ones.", "threshold_shift_of_all_cells_V": {"mean": -0.76, "standard_error": 0.079, "cells": 125, "mean_from_the_stack_with_no_layer": -0.489}, "r2SCAN": {"vacuum_step_hafnia_less_silica_eV": -0.745, "slab_gap_eV": 4.015, "highest_filled_state_shares": {"O": 0.95, "Si": 0.02, "Hf": 0.01, "Cs": 0.0, "Dy": 0.01}, "lowest_empty_state_shares": {"O": 0.39, "Si": 0.0, "Hf": 0.6, "Cs": 0.0, "Dy": 0.0}, "threshold_shift_V": 0.198, "largest_force_left_eV_per_angstrom": 0.102, "dopants": {"Cs": {"effective_coordination_number": 6.03, "oxygen_bond_angstrom": 3.226, "share_of_its_oxygens_on_Si": 0.73, "share_of_its_oxygens_on_Hf": 0.27}, "Dy": {"effective_coordination_number": 5.39, "oxygen_bond_angstrom": 2.263, "share_of_its_oxygens_on_Si": 0.54, "share_of_its_oxygens_on_Hf": 0.5}}, "Si_O_Si_bridges": 42, "oxygens_on_one_Si": 12, "O_O_bonds": 0}, "structure_from_the_learned_potentials": {"cell_angstrom": [10.5, 10.5, 30.0], "elements": "O O Si Si O O O O O Si O O O Si Si Si O O Si O Si O O Si O Si O Si O O O O O O O Si Si O Si O Si Si Si O O O Si Si O Si O O O O Si O O Si O O O O O O Si O O O O O Si O Hf O O O O Hf Hf Hf O O O O O Hf O Hf O Hf O O O O Hf Hf O O Hf O O O Hf Hf Hf O O O O Hf O O Hf O O Hf Hf O O O O O O O O Hf O Hf O O O O Hf O O O Hf Hf O Hf O O Hf O Cs Cs O O O Dy Dy O O O O Dy O Dy O Dy Dy O", "tags": "010111000101001111101011001110110110000000100001010000011011101101010011221212221111212121112222121211121222112221121122122111121112122122211212111111111111111111", "positions_angstrom": [[4.548, 9.423, 6.498], [9.906, 3.477, 9.55], [1.286, 8.733, 9.107], [0.592, 2.466, 10.011], [3.306, 4.135, 12.935], [3.726, 0.902, 11.172], [8.358, 1.677, 8.668], [8.595, 7.397, 7.961], [8.01, 4.345, 7.773], [4.675, 6.493, 10.446], [7.079, 8.586, 6.008], [10.473, 1.354, 11.027], [4.397, 6.359, 8.885], [4.321, 5.8, 7.388], [4.383, 8.062, 12.907], [3.287, 0.544, 12.756], [8.402, 8.017, 10.463], [5.24, 5.282, 14.702], [7.779, 6.568, 11.068], [0.946, 1.65, 8.65], [9.343, 7.161, 9.378], [2.76, 8.645, 8.419], [5.959, 1.321, 9.919], [3.162, 4.066, 11.312], [8.089, 6.135, 5.782], [7.242, 4.876, 6.429], [0.491, 8.689, 15.01], [4.414, 1.838, 10.022], [3.731, 9.52, 13.123], [6.336, 0.711, 5.526], [4.44, 7.863, 11.28], [3.401, 5.602, 10.953], [6.229, 2.314, 7.565], [5.72, 7.941, 13.723], [2.758, 4.957, 15.224], [0.662, 1.818, 7.039], [0.393, 9.435, 6.432], [3.767, 2.085, 8.5], [6.037, 2.273, 5.968], [2.039, 2.406, 6.463], [8.977, 3.139, 8.237], [6.831, 1.205, 8.566], [0.567, 10.464, 11.674], [0.237, 0.528, 6.133], [6.647, 10.227, 7.945], [4.456, 2.57, 5.827], [3.451, 2.866, 7.082], [9.823, 9.578, 14.211], [1.895, 8.942, 5.99], [9.62, 4.551, 15.998], [9.952, 2.892, 6.954], [6.951, 3.549, 5.456], [3.434, 4.455, 7.365], [9.718, 8.455, 5.839], [8.378, 7.651, 6.374], [4.452, 3.306, 10.698], [1.801, 3.33, 10.744], [3.227, 8.516, 6.845], [10.003, 9.649, 12.569], [7.59, 7.177, 16.956], [1.672, 0.51, 12.701], [3.613, 6.975, 6.518], [3.341, 6.853, 13.553], [6.236, 6.124, 10.664], [6.135, 9.835, 6.448], [8.845, 5.754, 10.064], [0.512, 7.299, 9.283], [9.792, 0.558, 14.844], [0.296, 9.447, 8.045], [5.799, 5.492, 6.822], [3.784, 5.293, 14.004], [1.242, 9.541, 10.508], [1.428, 0.112, 23.014], [5.262, 8.866, 22.535], [8.78, 5.429, 18.945], [0.059, 0.116, 24.487], [1.161, 7.198, 20.85], [9.265, 1.862, 24.114], [1.427, 7.112, 23.013], [9.265, 8.86, 24.117], [1.156, 3.545, 20.922], [9.044, 0.043, 20.616], [3.491, 1.445, 19.415], [1.165, 5.339, 19.001], [5.308, 7.115, 24.493], [7.576, 7.037, 19.03], [8.119, 0.112, 24.543], [5.036, 5.34, 20.415], [2.539, 1.862, 22.73], [10.23, 5.391, 20.419], [3.446, 9.164, 19.208], [3.003, 7.067, 17.111], [0.06, 7.115, 24.488], [8.119, 3.613, 24.541], [4.012, 8.861, 24.118], [6.676, 7.112, 23.019], [8.782, 3.632, 17.129], [0.012, 5.368, 22.53], [2.079, 0.16, 18.755], [7.787, 1.862, 22.731], [8.799, 8.695, 18.902], [9.108, 7.099, 20.707], [7.816, 3.61, 19.005], [1.427, 3.612, 23.014], [5.051, 8.774, 20.397], [8.119, 7.111, 24.544], [5.308, 0.114, 24.492], [7.788, 5.363, 22.73], [3.908, 3.622, 20.641], [5.164, 1.983, 20.391], [7.79, 8.862, 22.731], [5.308, 3.614, 24.493], [4.011, 5.362, 24.119], [9.134, 3.608, 20.589], [3.591, 5.368, 18.961], [4.012, 1.861, 24.12], [7.677, 0.066, 19.057], [6.376, 7.063, 20.791], [0.013, 8.867, 22.531], [5.261, 5.367, 22.536], [3.274, 3.36, 17.313], [0.059, 3.614, 24.486], [2.867, 3.613, 24.541], [8.354, 10.469, 17.171], [6.286, 8.888, 18.866], [10.238, 1.852, 20.451], [6.45, 3.663, 20.82], [6.677, 0.111, 23.02], [6.086, 0.125, 20.829], [0.915, 8.759, 18.65], [0.939, 2.051, 18.82], [2.867, 0.112, 24.542], [2.415, 7.157, 19.137], [0.012, 1.867, 22.528], [2.541, 8.863, 22.727], [1.134, 0.108, 20.708], [9.264, 5.362, 24.116], [6.676, 3.613, 23.019], [5.261, 1.868, 22.535], [2.419, 3.583, 19.227], [3.88, 7.098, 20.604], [2.866, 7.112, 24.54], [10.222, 8.793, 20.409], [2.54, 5.363, 22.729], [5.505, 10.109, 15.879], [8.211, 3.141, 12.518], [7.982, 6.261, 12.586], [8.557, 4.848, 14.844], [6.402, 1.898, 18.818], [9.321, 8.447, 16.76], [9.891, 1.582, 16.81], [3.655, 1.5, 13.984], [10.365, 6.009, 16.325], [0.291, 3.385, 15.662], [8.523, 8.669, 14.655], [4.361, 5.23, 16.957], [6.184, 5.242, 18.67], [7.325, 6.68, 14.575], [1.732, 0.739, 16.834], [1.633, 6.914, 15.477], [2.342, 2.501, 15.535], [8.877, 1.804, 18.897]]}, "structure_after_r2SCAN": {"cell_angstrom": [10.5, 10.5, 30.0], "elements": "O O Si Si O O O O O Si O O O Si Si Si O O Si O Si O O Si O Si O Si O O O O O O O Si Si O Si O Si Si Si O O O Si Si O Si O O O O Si O O Si O O O O O O Si O O O O O Si O Hf O O O O Hf Hf Hf O O O O O Hf O Hf O Hf O O O O Hf Hf O O Hf O O O Hf Hf Hf O O O O Hf O O Hf O O Hf Hf O O O O O O O O Hf O Hf O O O O Hf O O O Hf Hf O Hf O O Hf O Cs Cs O O O Dy Dy O O O O Dy O Dy O Dy Dy O", "tags": "010111000101001111101011001110110110000000100001010000011011101101010011221212221111212121112222121211121222112221121122122111121112122122211212111111111111111111", "positions_angstrom": [[4.548, 9.423, 6.498], [9.904, 3.482, 9.541], [1.286, 8.733, 9.107], [0.581, 2.467, 10.003], [3.26, 4.098, 12.887], [3.694, 0.888, 11.138], [8.358, 1.677, 8.668], [8.595, 7.397, 7.961], [8.01, 4.345, 7.773], [4.674, 6.496, 10.437], [7.079, 8.586, 6.008], [10.458, 1.354, 11.007], [4.397, 6.359, 8.885], [4.321, 5.8, 7.388], [4.314, 8.047, 12.851], [3.255, 0.534, 12.718], [8.418, 8.02, 10.454], [5.154, 5.268, 14.635], [7.789, 6.576, 11.055], [0.946, 1.65, 8.65], [9.347, 7.158, 9.375], [2.76, 8.645, 8.419], [5.951, 1.308, 9.911], [3.16, 4.051, 11.27], [8.089, 6.135, 5.782], [7.242, 4.876, 6.429], [0.398, 8.71, 14.928], [4.408, 1.827, 10.012], [3.667, 9.503, 13.083], [6.336, 0.711, 5.526], [4.388, 7.877, 11.225], [3.408, 5.59, 10.935], [6.229, 2.314, 7.565], [5.659, 7.905, 13.646], [2.65, 4.945, 15.12], [0.662, 1.818, 7.039], [0.393, 9.435, 6.432], [3.767, 2.085, 8.5], [6.037, 2.273, 5.968], [2.039, 2.406, 6.463], [8.977, 3.139, 8.237], [6.831, 1.205, 8.566], [0.548, 10.465, 11.652], [0.237, 0.528, 6.133], [6.647, 10.227, 7.945], [4.456, 2.57, 5.827], [3.451, 2.866, 7.082], [9.723, 9.569, 14.118], [1.895, 8.942, 5.99], [9.518, 4.501, 15.865], [9.952, 2.892, 6.954], [6.951, 3.549, 5.456], [3.434, 4.455, 7.365], [9.718, 8.455, 5.839], [8.378, 7.651, 6.374], [4.46, 3.296, 10.68], [1.799, 3.326, 10.706], [3.227, 8.516, 6.845], [9.965, 9.623, 12.484], [7.497, 7.133, 16.811], [1.638, 0.525, 12.694], [3.613, 6.975, 6.518], [3.267, 6.838, 13.47], [6.237, 6.152, 10.663], [6.135, 9.835, 6.448], [8.84, 5.751, 10.044], [0.512, 7.299, 9.283], [9.636, 0.567, 14.695], [0.296, 9.447, 8.045], [5.799, 5.492, 6.822], [3.706, 5.279, 13.932], [1.257, 9.554, 10.495], [1.237, 0.054, 22.833], [5.071, 8.808, 22.354], [8.591, 5.368, 18.791], [-0.132, 0.057, 24.306], [0.979, 7.146, 20.669], [9.074, 1.803, 23.933], [1.236, 7.054, 22.832], [9.074, 8.802, 23.936], [0.977, 3.489, 20.742], [8.862, -0.01, 20.459], [3.309, 1.383, 19.246], [0.972, 5.28, 18.816], [5.117, 7.057, 24.312], [7.409, 6.985, 18.875], [7.928, 0.053, 24.361], [4.856, 5.284, 20.247], [2.348, 1.804, 22.549], [10.048, 5.332, 20.241], [3.251, 9.108, 19.069], [2.855, 7.025, 16.975], [-0.131, 7.056, 24.306], [7.928, 3.554, 24.36], [3.821, 8.802, 23.937], [6.485, 7.054, 22.838], [8.703, 3.579, 17.004], [-0.179, 5.309, 22.348], [1.911, 0.106, 18.583], [7.596, 1.804, 22.549], [8.613, 8.65, 18.77], [8.929, 7.044, 20.541], [7.647, 3.548, 18.843], [1.236, 3.554, 22.832], [4.881, 8.72, 20.213], [7.928, 7.053, 24.362], [5.117, 0.056, 24.31], [7.597, 5.305, 22.548], [3.738, 3.558, 20.458], [4.988, 1.922, 20.202], [7.599, 8.803, 22.55], [5.117, 3.556, 24.312], [3.82, 5.303, 23.938], [8.955, 3.548, 20.422], [3.386, 5.32, 18.825], [3.821, 1.802, 23.938], [7.51, 0.008, 18.895], [6.194, 7.012, 20.617], [-0.178, 8.808, 22.349], [5.07, 5.308, 22.354], [3.155, 3.317, 17.171], [-0.132, 3.555, 24.304], [2.676, 3.554, 24.36], [8.258, 10.405, 17.03], [6.103, 8.824, 18.674], [10.056, 1.794, 20.278], [6.273, 3.604, 20.632], [6.486, 0.053, 22.838], [5.921, 0.066, 20.642], [0.715, 8.708, 18.445], [0.753, 1.996, 18.643], [2.676, 0.053, 24.36], [2.245, 7.11, 18.985], [-0.179, 1.808, 22.347], [2.35, 8.804, 22.546], [0.954, 0.05, 20.521], [9.073, 5.304, 23.934], [6.485, 3.554, 22.838], [5.07, 1.809, 22.354], [2.237, 3.532, 19.06], [3.707, 7.048, 20.44], [2.675, 7.053, 24.359], [10.045, 8.742, 20.242], [2.348, 5.304, 22.547], [5.594, 10.155, 15.648], [8.123, 3.061, 12.5], [8.012, 6.26, 12.561], [8.424, 4.768, 14.739], [6.217, 1.84, 18.622], [9.248, 8.404, 16.664], [9.779, 1.553, 16.674], [3.67, 1.499, 13.919], [10.247, 5.973, 16.158], [0.194, 3.354, 15.514], [8.435, 8.643, 14.552], [4.233, 5.2, 16.849], [5.99, 5.2, 18.486], [7.246, 6.638, 14.526], [1.581, 0.72, 16.666], [1.513, 6.896, 15.331], [2.238, 2.46, 15.402], [8.69, 1.744, 18.74]]}, "notes_on_the_results": {"known_limit": "Where our DFT code holds a lanthanide's 4f shell in the core, it uses pslibrary's PAW files with an added f projector. That projector was set by agreement with VASP, so a repeat in VASP isn't wholly independent. "}, "run_times": ["melt and quench of 2 cells with the learned potential PET-MAD, 64 runs (162 atoms): 1,912 to 5,877 s each on 4 vCPUs (AMD EPYC, Intel Xeon).", "r²SCAN relaxation in our DFT code, 126 runs (162 atoms): 134 to 1,678 s each on 16 vCPUs (AMD EPYC, Intel Xeon).", "HSE06 single point in our DFT code, 4 runs (162 atoms): 499 to 772 s each on 16 vCPUs (AMD EPYC)."]}